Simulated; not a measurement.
{"property": "capture of carriers at a defect's level", "host": "diamond", "formula": "C", "space_group": "Fd-3m", "defect": "Be on a site of C next to Mg on a site of C", "symbol": "Be_C–Mg_C", "level": "(0/-1)", "series": ["Capture at the levels of Be_C–Mg_C in diamond", "Capture at the (0/-1) level of Be_C in diamond, alone and with a neighbouring defect", "Capture at the (0/-1) level of Mg_C in diamond, alone and with a neighbouring defect"], "method": "Every value is calculated by DFT, and not measured, in our plane-wave PAW DFT code. Each is under its method's name: the screened hybrid HSE06; DD-r²SCAN, which is r²SCAN with a share of 1/ε∞ = 0.173 of unscreened exact exchange; the middle-range hybrid HISS; or plain r²SCAN, whose gap is too narrow. The cell has 216 sites, on r²SCAN's lattice, with a shifted 2×2×2 k-mesh and smooth cutoffs centred on 390 eV (HSE06, DD-r²SCAN, HISS and r²SCAN). Each charge's start came from a search of many sites, shapes and spins in r²SCAN and HSE06, on an earlier build. HSE06 relaxed those starts. To find two states that a downhill path joins, one charge's structure is then given the other charge and relaxed. Each method relaxed both states at those spins, and followed each along the line through the minima, with closed shells kept unpolarised. Lower electronic states were searched for at both minima's structures, and not at the other points. The points take a looser SCF tolerance than the default, which moved a test's energy by under 0.2 meV. Where the carrier leaves its orbital on the defect, the difference of the two curves is extended as a straight line. Levels have Kumagai and Oba's correction (Phys. Rev. B 89, 195205), and count from that method's own band edges. Cross-sections follow Alkauskas, Yan and Van de Walle (Phys. Rev. B 90, 075202), on each method's anharmonic curves. All take HSE06's electron–phonon coupling with the bands within 26 meV of the edge, uncorrected for the cell's charge, and a point charge's Sommerfeld factor at HSE06's harmonic mean mass. That analysis is by our own code. There is no spin–orbit coupling, dispersion term, vibrational entropy or narrowing of the gap by vibrations.", "lab_check": {"result": "This kind missed most of the marks that were set before it was compared with measurements. Only its levels passed. The figures are HSE06's, mostly for Si, Ge and GaN, and no gate oxide or silicon nitride was checked.", "levels": "Passed in HSE06 and DD-r²SCAN, and missed in the other two. 55 of 57 were found, and missed by 0.13 eV on average (10% of the gap), and by up to 0.67. DD-r²SCAN's missed by 0.13, HISS's by 0.18 and r²SCAN's by 0.28. Differences within a host missed by 0.14 eV, which is 90% of their mean size, though those over 0.2 eV had the right sign in 93% of pairs. The only three in oxides (Ga₂O₃ and ZnO) were all about 0.4 eV too shallow (34 to 71% of their depth). HSE06's gaps of GaN and AlN are 8% too narrow, and the other hybrids' 5 to 16% too wide. Oxides' gaps may be further off.", "relaxation_energies": "Missed. 20 were too large by 0.17 eV on average (53% of the measured mean), as an offset and not a factor, and the other hybrids' were larger still. In GaN about 0.07 eV of that comes from how the measured ones are defined. Changes within a host were good to 28%, and those over 0.1 eV had the right sign in 96% of pairs. Ten phonon energies were 37% too low, largely as they leave out the ions beyond the cell.", "light": "Missed. All 16 energies were too low, by 0.45 eV on average (17%; DD-r²SCAN's missed by 12% and HISS's by 11%) and by up to 1.3 in ZnO, though changes over 0.2 eV within a host all had the right sign. Ten widths in GaN were within 11% on average, but their order was unreliable.", "cross_sections": "Missed badly. 30 of 44 got a value. The 16 that release under three times their relaxation energy were off by a median factor of 10, and by up to 10⁵. The other 14 were off by a median factor of about 6,000, and by up to 10¹⁰ or more, nearly all too low, as were all 7 at attractive centres.", "barriers": "Missed. The cross-sections' own had a value for only 11, which missed by 0.02 eV on average, or as much as their size. Of the 16 classical barriers on the curves, 8 were under 0.1 eV, and the rest were 0.12 to 2.3 eV. So a high barrier or a small cross-section here doesn't show that the real capture is slow."}, "known_error": "A random sample, of 69 levels of 25 defects, was repeated in HSE06 in a cell about twice as large, at one k-point. In gaps over 2 eV the levels moved by 0.3% of the gap on average, the relaxation energies by 1.5% of their mean and the barriers by 5% of theirs. In narrower gaps those were 1.3%, 7% and 27%, the last mostly in a few cases. Cross-sections typically moved under twofold, but at worst by over 10⁵ (in Ge). By the later, fuller set of those repeats, about one in nine distances between the minima, and one in seven Huang–Rhys factors, moved by 10% or more. Searching 26 crossings in all coordinates changed their barriers by about 20% of their mean, and lowered 5 by over 0.1 eV. In a small cell, VASP's HSE06 repeated 172 sums of the two relaxation energies to 0.3% of their mean in the wider gaps, and to 0.5% in the narrower. In one more it ended in another electronic state, and was 55% higher. A barrier that rests on an extended curve is rough. Searching 61 defects again, with three times the random moves, found a lower state at 7 of their 183 stable charges (4%).", "definitions": "Q is the mass-weighted distance along the straight line from the higher charge's minimum (x = 0) to the lower's (x = 1). A charge's relaxation energy is its energy at the other's structure above its own minimum. Its phonon energy is from the cell's curvature along Q about that minimum, and its Huang–Rhys factor counts the phonons in its relaxation. A barrier on the curves is the least classical energy at which the two states meet, with the carrier at its band's edge. Tunnelling or a crossing off the line can make a real activation energy far lower, and a repulsive centre's field adds to it. Marcus's is (released − λ)²/4λ, for the mean relaxation energy λ, where the two are within twofold. A capture is inverted if it releases more than the final charge's relaxation energy. Light's energies are vertical ones, between the level and that band's edge. They're given where they lie in the gap and both charges keep the carrier on the defect, and don't show that it glows. A width is at half height, for a Gaussian. It takes one vibration along the line for all those in the cell, and so is narrower than they would give wherever soft and stiff ones both take part. A cross-section is for direct capture by many phonons alone, into one final structure, and is the coefficient over √(3kT/m), with the density-of-states mass. It leaves out capture through excited or hydrogen-like states, other vibrations, Auger capture and light, so a real one can be far larger. The carrier is taken to be in its band, though many oxides trap holes by themselves. A host's atom between the sites, with an empty site beside it, has sometimes just swung aside by about 1 Å, with its bonds whole. A small v is a vacancy.", "band_gap_eV": {"HSE06": 5.29, "DD-r²SCAN": 5.59, "HISS": 6.02, "r²SCAN": 4.36}, "level_above_valence_band_eV": {"HSE06": 2.29, "DD-r²SCAN": 2.42, "HISS": 2.6, "r²SCAN": 1.82}, "distance_between_the_minima_u½Å": {"HSE06": 0.5, "DD-r²SCAN": 0.51, "HISS": 0.55, "r²SCAN": 0.47}, "longest_move_of_an_atom_Å": {"HSE06": 0.07, "DD-r²SCAN": 0.07, "HISS": 0.07, "r²SCAN": 0.06}, "states": [{"charge": 0, "net_spin_μB": 2, "structure_in_HSE06": "One Be lies 0.93 Å from a 4-fold site of C, with 6 C at 1.63 to 1.89 Å and 1 Mg at 1.90 Å. One Mg lies 0.57 Å from a 4-fold site of C, with 1 Be at 1.90 Å and 6 C at 2.00 to 2.18 Å. Those two atoms are 1.90 Å apart.", "relaxation_energy_eV": {"HSE06": 0.17, "DD-r²SCAN": 0.19, "HISS": 0.22, "r²SCAN": 0.15}, "phonon_energy_meV": {"HSE06": 75, "DD-r²SCAN": 77, "HISS": 76, "r²SCAN": 75}, "Huang_Rhys_factor": {"HSE06": 2.3, "DD-r²SCAN": 2.5, "HISS": 2.8, "r²SCAN": 2.0}}, {"charge": -1, "net_spin_μB": 1, "structure_in_HSE06": "One Be lies 0.88 Å from a 4-fold site of C, with 6 C at 1.62 to 1.92 Å and 1 Mg at 1.91 Å. One Mg lies 0.51 Å from a 4-fold site of C, with 1 Be at 1.91 Å and 8 C at 1.94 to 2.57 Å. Those two atoms are 1.91 Å apart.", "relaxation_is_a_rough_one_from_an_extended_curve_in": "r²SCAN", "relaxation_energy_eV": {"HSE06": 0.18, "DD-r²SCAN": 0.19, "HISS": 0.23, "r²SCAN": 0.12}, "phonon_energy_meV": {"HSE06": 78, "DD-r²SCAN": 80, "HISS": 80, "r²SCAN": 77}, "Huang_Rhys_factor": {"HSE06": 2.3, "DD-r²SCAN": 2.4, "HISS": 2.8, "r²SCAN": 1.6}}], "electron_capture": {"reaction": "Be_C–Mg_C(0) + e⁻ → Be_C–Mg_C(-1)", "centre": "neutral", "energy_released_eV": {"HSE06": 3.01, "DD-r²SCAN": 3.16, "HISS": 3.42, "r²SCAN": 2.54}, "barrier_rests_on_an_extended_curve_in": "HSE06, DD-r²SCAN, HISS and r²SCAN", "barrier_on_the_curves_eV": {"HSE06": "over 2.5", "DD-r²SCAN": "over 2.5", "HISS": "over 2.5", "r²SCAN": "over 2.5"}, "Marcus's_barrier_eV": {"HSE06": "over 2.5", "DD-r²SCAN": "over 2.5", "HISS": "over 2.5", "r²SCAN": "over 2.5"}, "emitted_light_eV": {"HSE06": 2.83, "DD-r²SCAN": 2.97, "HISS": 3.19}, "its_width_at_0_K_eV": {"HSE06": 0.28, "DD-r²SCAN": 0.29, "HISS": 0.31}, "absorbed_light_that_frees_the_carrier_eV": {"HSE06": 3.18, "DD-r²SCAN": 3.35, "HISS": 3.63, "r²SCAN": 2.69}, "doubts_on_the_cross_section": "In HSE06 the capture releases over three times its relaxation energy, where one vibration gives far too little, and other routes usually take over.", "direct_multiphonon_cross_section_at_300_K_cm²": {"HSE06": "under 1e-24", "DD-r²SCAN": "under 1e-24", "HISS": "under 1e-24", "r²SCAN": "under 1e-24"}, "in_HSE06": {"coupling_eV_per_u½Å": 0.025, "coupling_taken_at": "Be_C–Mg_C(-1)", "Sommerfeld_factor_at_300_K": 1.0}}, "hole_capture": {"reaction": "Be_C–Mg_C(-1) + h⁺ → Be_C–Mg_C(0)", "centre": "attractive", "energy_released_eV": {"HSE06": 2.29, "DD-r²SCAN": 2.42, "HISS": 2.6, "r²SCAN": 1.82}, "barrier_on_the_curves_eV": {"HSE06": "over 2.5", "DD-r²SCAN": "over 2.5", "HISS": "over 2.5", "r²SCAN": "over 2.5"}, "Marcus's_barrier_eV": {"HSE06": "over 2.5", "DD-r²SCAN": "over 2.5", "HISS": "over 2.5", "r²SCAN": "over 2.5"}, "emitted_light_eV": {"HSE06": 2.11, "DD-r²SCAN": 2.23, "HISS": 2.39, "r²SCAN": 1.67}, "its_width_at_0_K_eV": {"HSE06": 0.27, "DD-r²SCAN": 0.28, "HISS": 0.3, "r²SCAN": 0.25}, "absorbed_light_that_frees_the_carrier_eV": {"HSE06": 2.47, "DD-r²SCAN": 2.62, "HISS": 2.83}, "doubts_on_the_cross_section": "In HSE06 the capture releases over three times its relaxation energy, where one vibration gives far too little, and other routes usually take over. The coupling is that of one of several orbitals of nearly the same energy, so the carrier's own may differ. An attractive centre often captures much faster through its hydrogen-like states.", "direct_multiphonon_cross_section_at_300_K_cm²": {"HSE06": "under 1e-24", "DD-r²SCAN": "under 1e-24", "HISS": "under 1e-24", "r²SCAN": "under 1e-24"}, "in_HSE06": {"coupling_eV_per_u½Å": 0.064, "coupling_taken_at": "Be_C–Mg_C(0)", "Sommerfeld_factor_at_300_K": 16.0}}, "agreement_between_methods": {"the_level_lies": {"in the gap's lower half": "HSE06, DD-r²SCAN, HISS and r²SCAN"}, "the_lower_barrier_on_the_curves_is": {"neither, within 0.05 eV or both too high": "HSE06, DD-r²SCAN, HISS and r²SCAN"}, "the_electron's_capture_is": {"inverted": "HSE06, DD-r²SCAN, HISS and r²SCAN"}, "the_hole's_capture_is": {"inverted": "HSE06, DD-r²SCAN, HISS and r²SCAN"}, "range_of_λ_among_the_hybrids_as_percent_of_its_mean": 23}, "atoms_in_HSE06": {"orbital_that_takes_the_carrier": "By Löwdin's projections at x = 0.5 and one k-point, which can make like atoms differ, it has 34% on C7 (mostly p) and 34% on C9 (mostly p), and 7% on the half of the atoms that is furthest from the defect.", "bonds_and_near_distances_that_change_most_Å_from_0_to_-1": ["C7–Mg1 2.003 → 1.938", "C9–Mg1 2.003 → 1.939", "C3–Mg1 2.180 → 2.228", "C2–Mg1 2.180 → 2.228", "C11–Mg1 2.612 → 2.571", "C10–Mg1 2.612 → 2.571"], "columns": "atom | place at x = 0, in Å from the defect's middle | move to x = 1, in Å | moments at x = 0 and 1, in μB", "nearest_atoms": ["Be1 | 0.55 -0.55 0.55 | -0.03 0.03 -0.03 | 0.00 0.00", "Mg1 | -0.55 0.55 -0.55 | -0.02 0.02 -0.06 | 0.12 0.06", "C1 | 0.96 -0.96 -0.97 | 0.00 0.00 0.00 | 0.01 0.01", "C2 | -0.97 -0.96 0.96 | -0.01 0.00 -0.01 | 0.01 0.00", "C3 | 0.96 0.97 0.96 | 0.00 0.01 -0.01 | 0.01 0.00", "C4 | -0.02 -1.83 1.83 | 0.00 0.00 -0.01 | 0.00 0.00", "C5 | 1.83 -1.83 -0.02 | 0.00 0.00 0.00 | 0.00 0.00", "C6 | 1.83 0.02 1.83 | 0.00 0.00 -0.01 | 0.00 0.00", "C7 | -1.88 -0.12 -1.88 | -0.01 -0.01 0.04 | 0.36 0.08", "C8 | -1.88 1.88 0.12 | -0.01 0.01 0.01 | 0.36 0.38", "C9 | 0.12 1.88 -1.88 | 0.01 0.01 0.04 | 0.36 0.08", "C10 | 0.92 0.89 -2.68 | 0.00 0.02 0.01 | 0.03 0.01", "C11 | -0.89 -0.92 -2.68 | -0.02 0.00 0.01 | 0.03 0.01"]}, "curves_in_HSE06": {"columns": "x | Q in u½Å | the cell's energy in eV above its own minimum, of Be_C–Mg_C(0) | of Be_C–Mg_C(-1). Brackets mark a point that the curve leaves out, as one charge's electrons are changing their state there or before it, and a dash one that wasn't obtained.", "points": ["-4.03 | -2.02 | 2.591 | –", "-2.92 | -1.47 | 1.392 | –", "-1.89 | -0.95 | 0.593 | –", "-0.90 | -0.45 | 0.137 | (0.371)", "0.00 | 0.00 | 0.000 | 0.178", "0.25 | 0.13 | 0.011 | 0.101", "0.50 | 0.25 | 0.043 | 0.045", "0.75 | 0.38 | 0.097 | 0.011", "1.00 | 0.50 | 0.173 | 0.000", "1.88 | 0.94 | 0.619 | 0.143", "2.80 | 1.41 | 1.379 | 0.604", "3.73 | 1.87 | 2.451 | 1.401", "4.72 | 2.37 | 3.894 | 2.595"]}, "host_crystal": {"primitive_cell_Å": ["0.0000 1.7799 -1.7799", "-1.7799 -1.7799 0.0000", "0.0000 1.7799 1.7799"], "supercell_matrix": [[-3, 0, 3], [-3, 0, -3], [-3, -6, -3]], "nearest_image_Å": 10.7, "means_over_directions_in_r²SCAN": {"optical_permittivity": 5.78, "static_permittivity": 5.78}, "masses_of_one_band_and_valley_in_HSE06": {"electron": {"density_of_states": 0.48, "harmonic_mean": 0.37}, "hole": {"density_of_states": 0.61, "harmonic_mean": 0.33}}}, "run_times": ["HSE06 relaxation and search for lower electronic states in our DFT code, 3 runs (216 atoms): 26 to 44 s each on one H100.", "HSE06 in our DFT code: both charges' relaxations, the points of both curves, and the searches for lower electronic states (216 atoms): 254 s on one H100.", "HSE06 relaxation of the perfect supercell, and band edges in the primitive cell, in our DFT code (216 atoms): 9 s on one H200.", "HSE06 electron–phonon couplings with the band edges in our DFT code (216 atoms): 125 s on one H100.", "DD-r²SCAN in our DFT code: both charges' relaxations, the points of both curves, and the searches for lower electronic states (216 atoms): 257 s on one H100.", "DD-r²SCAN relaxation of the perfect supercell, and band edges in the primitive cell, in our DFT code (216 atoms): 15 s on one H200.", "HISS in our DFT code: both charges' relaxations, the points of both curves, and the searches for lower electronic states (216 atoms): 280 s on one H100.", "HISS relaxation of the perfect supercell, and band edges in the primitive cell, in our DFT code (216 atoms): 27 s on one H200.", "r²SCAN in our DFT code: both charges' relaxations, the points of both curves, and the searches for lower electronic states (216 atoms): 1,269 s on 32 vCPUs (Intel Xeon 6975P-C).", "r²SCAN relaxation of the perfect supercell, and band edges in the primitive cell, in our DFT code (216 atoms): 27 s on 32 vCPUs (Intel Xeon)."]}